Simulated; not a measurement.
{"formula": "Mg30TiVO32", "space_group": "P4/mmm", "property": "magnetic ground state among collinear orders", "method": {"name": "r²SCAN+U (U = 1.4 eV on Ti and 1 eV on V)", "program": "dft", "known_error": "On oxides and halides with a U in our tests, it told rightly whether a magnet has a net moment or is an antiferromagnet in 158 of 184, missed measured ordered moments by 0.3 μB on average, and gave an order to 10 of 11 that really have none. Its competing phases and elements may have used any of our builds. Put on one zero, their energies agreed within 0.13 meV per atom in nine of ten, but about one magnetic run in fifty ended in another state."}, "notes": ["The moments are spins alone, and a site's is that within a sphere whose radius is about 0.4 of its atom's shortest bond.", "In our tests on oxides, the gap in r²SCAN with a U missed measured ones by 0.5 eV on average, and was about as often too wide as too narrow."], "caution": "Some of these results are doubtful; see the notes after them.", "structure": {"cell": {"a": 8.44, "c": 8.436}, "sites": [["Mg", "1a", 0, 0, 0], ["Mg", "1b", 0, 0, 0.5], ["Mg", "2e", 0, 0.5, 0.5], ["Mg", "2f", 0, 0.5, 0], ["Mg", "4j", 0.2493, 0.2493, 0], ["Mg", "4k", 0.2494, 0.2494, 0.5], ["Mg", "8s", 0.2498, 0, 0.2499], ["Mg", "8t", 0.2479, 0.5, 0.2506], ["Ti", "1c", 0.5, 0.5, 0], ["V", "1d", 0.5, 0.5, 0.5], ["O", "2g", 0, 0, 0.2503], ["O", "2h", 0.5, 0.5, 0.2506], ["O", "4i", 0, 0.5, 0.2508], ["O", "4l", 0.2488, 0, 0], ["O", "4m", 0.2494, 0, 0.5], ["O", "4n", 0.2417, 0.5, 0], ["O", "4o", 0.2452, 0.5, 0.5], ["O", "8r", 0.2504, 0.2504, 0.2502]], "relaxed_in": "r²SCAN+U (U = 1.4 eV on Ti and 1 eV on V)", "starting_structure": "a calculated one from the Alexandria database"}, "values": {"magnetic_order": "ferrimagnetic", "kind_of_order_is_decided_in_this_method": false, "net_moment_μB_per_formula_unit": 1.0, "magnetisation_T": 0.019, "site_moments_μB": {"Ti": -1.3, "V": 2.19}, "list_of_orders": [{"order": "spins opposed in all of the Ti–V pairs at 4.22 Å and half of the Ti–Ti pairs at 8.44 Å", "energy_meV_per_magnetic_atom": -24}, {"order": "spins opposed in all of the Ti–V pairs at 4.22 Å and all of the Ti–Ti pairs at 8.44 Å", "energy_meV_per_magnetic_atom": -24}, {"order": "the ground state's order (spins opposed in all of the Ti–V pairs at 4.22 Å and none of the Ti–Ti pairs at 8.44 Å)", "energy_meV_per_magnetic_atom": -24}, {"order": "parallel spins", "energy_meV_per_magnetic_atom": 0}]}, "ground_state": {"method": "r²SCAN+U", "program": "dft", "energy_above_hull_meV_per_atom": 25}, "notes_on_the_results": {"notes": ["By their coarse meshes of k-points, the list's energies can be several meV off.", "The lowest calculated mixture of competing phases rests on the fitted energy of V, with which that metal's compounds are usually off by 0.1 eV for each of its atoms, and seldom by over 0.3. Alloys and other metal-rich compounds of V are left out in r²SCAN+U, and one of them might lower the mixture.", "The magnetic order is undecided, since the lowest states are too close to rank with confidence. One of them has opposed spins and no net moment, and the values are for another. Spins are opposed in all of the Ti–V pairs at 4.22 Å. The pairs that O bridges at over 140° are Ti–O–V at 4.22 Å (180°), all opposed.", "This is the lowest state found from ten collinear starts. The list's distances and energies, per Ti or V atom, are from rougher runs with fewer k-points, on the structure relaxed from parallel spins. With the two compared states relaxed and with the full k-points, this state lies 24 meV per Ti or V atom below parallel spins. The list leaves out further states, from −12.3 up.", "The electrons with a U may settle in several states, and this is the lowest that a search found in this cell. The orbitals with a U have less symmetry than the starting structure, and the atoms were free to follow. A run that starts from free atoms' orbitals, with high parallel spins, ends instead in a metal. That lies 7 meV per atom above the lowest state that a search of the orbitals finds, with both on a starting guess that a learned potential had relaxed and DFT hadn't."]}}